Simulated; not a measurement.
{"material": "CoAl(110) on TaB(111) (CrB structure)", "family": "metal films on borides", "design": {"metal": "CoAl(110)", "substrate": "TaB(111)"}, "interface": "CoAl(110) on TaB(111) (CrB structure)", "metal_structure": "caesium chloride", "model": "A clean film on a clean face, at 0 K. It is strained to a common cell with at least six of its atoms to a layer, and never to a smaller one or a multiple of that, even where the two lattices match, so it usually meets the face at many different sites. The work of adhesion is the work to part them, or twice the metal's surface energy if that is less. The contact angle follows from it by the Young–Dupré equation.", "method": "r²SCAN+rVV10 with PAW at 450 eV, in the DFT code. The learned potential PET-MAD searched for the face's reconstruction and the film's placing, and DFT relaxed the lowest that it found, with the ceramic's lower half held and the film's outer layers rigid. There is no dipole correction. Each material's crystal and surface energy, and an insulator's band edges, were calculated once beforehand, and aren't among this design's timed runs.", "check_against_measurements": {"summary": "The work of adhesion was compared with published wetting, mostly read at second hand (Samsonov 1973, Passerone 2006 and 2007, and others). Nearly all is of liquid drops, whose works were divided by 0.78, the median ratio of the liquids' measured tensions to the calculated surface energies. On 18 pairs, changes were 1.21 J/m² off, against 1.36 for predicting none. All 18 were calculated to wet fully, though 13 were measured at over 90°, perhaps on oxidised faces. Each value is then twice the metal's surface energy, whatever the substrate. With one disputed pair, Cu on TiB₂, the method is no better than predicting no change. The height is unchecked. Those pairs are all on TiB₂, ZrB₂ and HfB₂, so the other borides are unchecked, as are films of Sb, Bi and compounds.", "properties": {"work of adhesion": {"bar": "missed, with an error in a change of 1.21 J/m² where at most 0.45 was allowed, and 55% of signs right where 80% were needed", "least_change_taken_as_resolved": "1.3 J/m²"}}}, "warnings": ["The film is perfectly ordered, and none of its elements is let gather at a face. Its contact angle is only formal."], "work_of_adhesion_J_per_m2": 4.24, "work_to_part_J_per_m2": 4.24, "work_to_part_before_sides_relax_J_per_m2": 6.04, "work_to_part_by_PET_MAD_J_per_m2": 3.75, "given_back_as_sides_relax_J_per_m2": {"film": 1.58, "ceramic": 0.22}, "contact_angle_degrees": 54, "metal_surface_energy_J_per_m2": 2.67, "ceramic_surface_energy_mean_of_both_faces_J_per_m2": 3.65, "first_layer_above_highest_ceramic_atom_angstrom": 1.74, "first_layer_to_nearest_ceramic_atom": {"Al–B": {"least_angstrom": 2.19, "mean_angstrom": 2.73, "film_atoms": 9, "film_atoms_near_the_least": 4, "near_means_within_angstrom": 0.35}, "Al–Ta": {"least_angstrom": 2.56, "mean_angstrom": 2.7, "film_atoms": 9, "film_atoms_near_the_least": 9, "near_means_within_angstrom": 0.35}, "Co–B": {"least_angstrom": 2.06, "mean_angstrom": 2.13, "film_atoms": 9, "film_atoms_near_the_least": 9, "near_means_within_angstrom": 0.35}, "Co–Ta": {"least_angstrom": 2.4, "mean_angstrom": 2.65, "film_atoms": 9, "film_atoms_near_the_least": 7, "near_means_within_angstrom": 0.35}}, "in_the_top_angstrom_of_a_cell_of_the_bare_face": "2 B and 2 Ta", "area_angstrom2": 101.7, "film_principal_strains": [0.0676, -0.0571], "angle_as_laid_between_film_shortest_in_plane_bond_and_face_shortest_repeat_degrees": 5.5, "k_mesh": [6, 1, 1], "crystals": ["TaB is indexed in Cmcm, with a = 3.272 Å, b = 8.666 Å, c = 3.150 Å, as DFT relaxed it. It started from the Crystallography Open Database's entry 2310099, which PET-MAD relaxed first.", "CoAl is indexed in Pm-3m, with a = 2.818 Å, as DFT relaxed it. It started from the Materials Project's entry mp-284, which PET-MAD relaxed first."], "structure_relaxed_by_PET_MAD": {"cell_angstrom": [[-4.632, 0.0, 0.0], [-1.147, -21.963, 0.0], [0.0, 0.0, 26.317]], "elements": ["B", "B", "B", "B", "B", "Ta", "Ta", "Ta", "Ta", "Ta", "Ta", "Ta", "Ta", "Ta", "Ta", "B", "B", "B", "B", "B", "B", "B", "B", "B", "B", "Ta", "Ta", "Ta", "Ta", "Ta", "Ta", "Ta", "Ta", "Ta", "Ta", "B", "B", "B", "B", "B", "B", "B", "B", "B", "B", "Ta", "Ta", "Ta", "Ta", "Ta", "Ta", "Ta", "Ta", "Ta", "Ta", "B", "B", "B", "B", "B", "B", "B", "B", "B", "B", "Ta", "Ta", "Ta", "Ta", "Ta", "Ta", "Ta", "Ta", "Ta", "Ta", "B", "B", "B", "B", "B", "Al", "Al", "Al", "Al", "Al", "Al", "Al", "Al", "Al", "Co", "Co", "Co", "Co", "Co", "Co", "Co", "Co", "Co", "Al", "Al", "Al", "Al", "Al", "Al", "Al", "Al", "Al", "Co", "Co", "Co", "Co", "Co", "Co", "Co", "Co", "Co", "Al", "Al", "Al", "Al", "Al", "Al", "Al", "Al", "Al", "Co", "Co", "Co", "Co", "Co", "Co", "Co", "Co", "Co", "Al", "Al", "Al", "Al", "Al", "Al", "Al", "Al", "Al", "Co", "Co", "Co", "Co", "Co", "Co", "Co", "Co", "Co"], "positions_angstrom": [[-3.404, -13.64, 5.5], [-2.249, -9.247, 5.5], [-1.093, -4.854, 5.5], [-4.569, -0.462, 5.5], [-4.56, -18.032, 5.5], [-4.608, -15.693, 5.654], [-3.452, -11.3, 5.654], [-2.296, -6.908, 5.654], [-1.14, -2.515, 5.654], [-1.132, -20.085, 5.654], [-2.274, -17.417, 6.122], [-1.118, -13.025, 6.122], [-4.594, -8.632, 6.122], [-3.438, -4.24, 6.122], [-3.429, -21.81, 6.122], [-2.367, -15.04, 6.036], [-1.211, -10.647, 6.036], [-4.687, -6.254, 6.036], [-3.531, -1.862, 6.036], [-3.523, -19.432, 6.036], [-3.382, -15.934, 7.627], [-2.226, -11.541, 7.627], [-1.07, -7.149, 7.627], [-4.546, -2.756, 7.627], [-4.538, -20.326, 7.627], [-3.486, -13.555, 7.821], [-2.33, -9.162, 7.821], [-1.175, -4.769, 7.821], [-4.65, -0.377, 7.821], [-4.642, -17.947, 7.821], [-1.131, -15.309, 8.265], [-4.607, -10.916, 8.265], [-3.451, -6.524, 8.265], [-2.296, -2.131, 8.265], [-2.287, -19.701, 8.265], [-2.402, -17.323, 8.452], [-1.246, -12.93, 8.452], [-4.722, -8.538, 8.452], [-3.566, -4.145, 8.452], [-3.558, -21.715, 8.452], [-2.232, -13.806, 9.841], [-1.048, -9.411, 9.837], [-4.512, -5.025, 9.833], [-3.395, -0.641, 9.859], [-3.408, -18.207, 9.854], [-3.509, -15.828, 10.014], [-2.322, -11.428, 10.014], [-1.137, -7.043, 10.014], [-4.639, -2.66, 10.017], [-4.674, -20.235, 10.021], [-1.172, -17.576, 10.504], [-4.622, -13.176, 10.484], [-3.428, -8.783, 10.467], [-2.26, -4.406, 10.433], [-1.167, -0.016, 10.509], [-1.279, -15.185, 10.648], [-4.706, -10.795, 10.646], [-3.514, -6.415, 10.645], [-2.409, -2.03, 10.65], [-2.452, -19.585, 10.658], [-2.274, -16.067, 12.044], [-1.05, -11.665, 12.037], [-4.464, -7.277, 12.043], [-3.326, -2.936, 12.012], [-3.451, -20.474, 12.047], [-2.372, -13.699, 12.24], [-1.129, -9.309, 12.231], [-4.569, -4.944, 12.22], [-3.503, -0.58, 12.298], [-3.564, -18.107, 12.258], [-4.647, -15.421, 12.575], [-3.413, -11.038, 12.574], [-2.198, -6.676, 12.582], [-1.131, -2.33, 12.612], [-1.198, -19.878, 12.601], [-1.258, -17.464, 12.918], [-4.714, -13.072, 12.889], [-3.466, -8.674, 12.86], [-2.243, -4.313, 12.756], [-2.44, -21.877, 12.918], [-6.084, -21.275, 14.884], [-8.945, -40.529, 14.929], [-5.233, -23.892, 14.809], [-7.464, -28.656, 15.103], [-9.002, -26.557, 14.708], [-5.794, -31.359, 14.802], [-7.327, -35.934, 14.833], [-8.958, -33.566, 15.056], [-5.872, -38.374, 14.964], [-7.564, -23.191, 14.651], [-8.368, -20.671, 14.105], [-6.705, -26.229, 14.618], [-8.122, -31.033, 14.635], [-10.015, -29.085, 14.131], [-6.757, -33.58, 14.117], [-8.18, -38.13, 14.121], [-9.654, -35.866, 14.714], [-6.637, -40.631, 14.762], [-8.358, -22.416, 16.768], [-4.936, -19.969, 16.811], [-6.972, -24.912, 16.746], [-8.83, -29.915, 16.826], [-5.594, -27.486, 16.781], [-7.295, -32.322, 16.776], [-8.988, -37.138, 16.772], [-5.869, -34.723, 16.814], [-7.56, -39.513, 16.834], [-6.038, -22.559, 16.866], [-7.253, -20.018, 16.786], [-9.28, -25.051, 16.779], [-6.495, -29.919, 16.805], [-7.895, -27.328, 16.9], [-9.607, -32.272, 16.908], [-6.676, -37.114, 16.851], [-8.173, -34.749, 16.869], [-9.888, -39.553, 16.92], [-6.707, -21.295, 18.825], [-9.27, -40.818, 18.825], [-5.29, -23.736, 18.825], [-7.089, -28.616, 18.825], [-8.506, -26.176, 18.825], [-5.673, -31.057, 18.825], [-7.472, -35.937, 18.825], [-8.888, -33.497, 18.825], [-6.055, -38.378, 18.825], [-7.606, -23.736, 18.825], [-9.022, -21.295, 18.825], [-6.19, -26.176, 18.825], [-7.989, -31.057, 18.825], [-9.405, -28.616, 18.825], [-6.572, -33.497, 18.825], [-8.371, -38.378, 18.825], [-9.788, -35.937, 18.825], [-6.955, -40.818, 18.825], [-8.314, -22.516, 20.817], [-5.099, -20.075, 20.817], [-6.898, -24.956, 20.817], [-8.697, -29.836, 20.817], [-5.482, -27.396, 20.817], [-7.28, -32.277, 20.817], [-9.079, -37.158, 20.817], [-5.864, -34.717, 20.817], [-7.663, -39.598, 20.817], [-5.998, -22.516, 20.817], [-7.415, -20.075, 20.817], [-9.214, -24.956, 20.817], [-6.381, -29.836, 20.817], [-7.797, -27.396, 20.817], [-9.596, -32.277, 20.817], [-6.763, -37.158, 20.817], [-8.18, -34.717, 20.817], [-9.979, -39.598, 20.817]]}, "structure_relaxed_by_DFT": {"cell_angstrom": [[-4.632, 0.0, 0.0], [-1.147, -21.963, 0.0], [0.0, 0.0, 26.317]], "elements": ["B", "B", "B", "B", "B", "Ta", "Ta", "Ta", "Ta", "Ta", "Ta", "Ta", "Ta", "Ta", "Ta", "B", "B", "B", "B", "B", "B", "B", "B", "B", "B", "Ta", "Ta", "Ta", "Ta", "Ta", "Ta", "Ta", "Ta", "Ta", "Ta", "B", "B", "B", "B", "B", "B", "B", "B", "B", "B", "Ta", "Ta", "Ta", "Ta", "Ta", "Ta", "Ta", "Ta", "Ta", "Ta", "B", "B", "B", "B", "B", "B", "B", "B", "B", "B", "Ta", "Ta", "Ta", "Ta", "Ta", "Ta", "Ta", "Ta", "Ta", "Ta", "B", "B", "B", "B", "B", "Al", "Al", "Al", "Al", "Al", "Al", "Al", "Al", "Al", "Co", "Co", "Co", "Co", "Co", "Co", "Co", "Co", "Co", "Al", "Al", "Al", "Al", "Al", "Al", "Al", "Al", "Al", "Co", "Co", "Co", "Co", "Co", "Co", "Co", "Co", "Co", "Al", "Al", "Al", "Al", "Al", "Al", "Al", "Al", "Al", "Co", "Co", "Co", "Co", "Co", "Co", "Co", "Co", "Co", "Al", "Al", "Al", "Al", "Al", "Al", "Al", "Al", "Al", "Co", "Co", "Co", "Co", "Co", "Co", "Co", "Co", "Co"], "positions_angstrom": [[-3.404, -13.64, 5.5], [-2.249, -9.247, 5.5], [-1.093, -4.854, 5.5], [-4.569, -0.462, 5.5], [-4.56, -18.032, 5.5], [-4.608, -15.693, 5.654], [-3.452, -11.3, 5.654], [-2.296, -6.908, 5.654], [-1.14, -2.515, 5.654], [-1.132, -20.085, 5.654], [-2.274, -17.417, 6.122], [-1.118, -13.025, 6.122], [-4.594, -8.632, 6.122], [-3.438, -4.24, 6.122], [-3.429, -21.81, 6.122], [-2.367, -15.04, 6.036], [-1.211, -10.647, 6.036], [-4.687, -6.254, 6.036], [-3.531, -1.862, 6.036], [-3.523, -19.432, 6.036], [-3.382, -15.934, 7.627], [-2.226, -11.541, 7.627], [-1.07, -7.149, 7.627], [-4.546, -2.756, 7.627], [-4.538, -20.326, 7.627], [-3.486, -13.555, 7.821], [-2.33, -9.162, 7.821], [-1.175, -4.769, 7.821], [-4.65, -0.377, 7.821], [-4.642, -17.947, 7.821], [-1.131, -15.309, 8.265], [-4.607, -10.916, 8.265], [-3.451, -6.524, 8.265], [-2.296, -2.131, 8.265], [-2.287, -19.701, 8.265], [-2.402, -17.323, 8.452], [-1.246, -12.93, 8.452], [-4.722, -8.538, 8.452], [-3.566, -4.145, 8.452], [-3.558, -21.715, 8.452], [-2.237, -13.802, 9.83], [-1.056, -9.411, 9.835], [-4.521, -5.021, 9.83], [-3.4, -0.64, 9.858], [-3.412, -18.203, 9.848], [-3.523, -15.824, 10.004], [-2.344, -11.424, 10.012], [-1.162, -7.04, 10.012], [-4.657, -2.654, 10.014], [-4.68, -20.231, 10.016], [-1.17, -17.565, 10.496], [-4.624, -13.165, 10.469], [-3.432, -8.78, 10.466], [-2.268, -4.401, 10.434], [-1.169, -0.007, 10.499], [-1.29, -15.179, 10.635], [-4.723, -10.793, 10.644], [-3.532, -6.414, 10.639], [-2.425, -2.016, 10.652], [-2.462, -19.58, 10.652], [-2.26, -16.06, 12.016], [-1.063, -11.667, 12.02], [-4.478, -7.276, 12.031], [-3.349, -2.927, 12.026], [-3.424, -20.456, 12.037], [-2.37, -13.689, 12.211], [-1.144, -9.299, 12.228], [-4.591, -4.929, 12.215], [-3.506, -0.559, 12.292], [-3.552, -18.083, 12.232], [-4.631, -15.409, 12.561], [-3.425, -11.043, 12.582], [-2.217, -6.663, 12.574], [-1.14, -2.312, 12.621], [-1.168, -19.842, 12.589], [-1.254, -17.421, 12.901], [-4.746, -13.076, 12.871], [-3.492, -8.673, 12.861], [-2.286, -4.286, 12.757], [-2.433, -21.828, 12.903], [-6.026, -21.23, 14.874], [-8.964, -40.47, 14.926], [-5.212, -23.849, 14.81], [-7.468, -28.62, 15.099], [-9.051, -26.584, 14.688], [-5.815, -31.353, 14.789], [-7.252, -35.937, 14.796], [-8.951, -33.455, 15.088], [-5.864, -38.345, 14.958], [-7.545, -23.068, 14.603], [-8.319, -20.615, 14.091], [-6.744, -26.207, 14.573], [-8.138, -30.999, 14.615], [-10.054, -29.086, 14.118], [-6.789, -33.591, 14.087], [-8.165, -38.082, 14.069], [-9.575, -35.714, 14.629], [-6.661, -40.626, 14.748], [-8.362, -22.392, 16.744], [-4.929, -19.922, 16.814], [-6.99, -24.879, 16.711], [-8.842, -29.874, 16.812], [-5.629, -27.455, 16.783], [-7.289, -32.283, 16.782], [-8.982, -37.09, 16.734], [-5.85, -34.683, 16.795], [-7.567, -39.479, 16.82], [-6.044, -22.534, 16.844], [-7.247, -19.992, 16.749], [-9.303, -25.043, 16.766], [-6.508, -29.902, 16.78], [-7.93, -27.301, 16.887], [-9.603, -32.208, 16.913], [-6.671, -37.077, 16.842], [-8.152, -34.721, 16.838], [-9.898, -39.524, 16.913], [-6.712, -21.263, 18.806], [-9.276, -40.786, 18.806], [-5.296, -23.704, 18.806], [-7.094, -28.584, 18.806], [-8.511, -26.144, 18.806], [-5.678, -31.024, 18.806], [-7.477, -35.905, 18.806], [-8.893, -33.465, 18.806], [-6.06, -38.346, 18.806], [-7.611, -23.704, 18.806], [-9.028, -21.263, 18.806], [-6.195, -26.144, 18.806], [-7.994, -31.024, 18.806], [-9.41, -28.584, 18.806], [-6.578, -33.465, 18.806], [-8.376, -38.346, 18.806], [-9.793, -35.905, 18.806], [-6.96, -40.786, 18.806], [-8.32, -22.483, 20.799], [-5.104, -20.043, 20.799], [-6.903, -24.924, 20.799], [-8.702, -29.804, 20.799], [-5.487, -27.364, 20.799], [-7.286, -32.245, 20.799], [-9.085, -37.125, 20.799], [-5.869, -34.685, 20.799], [-7.668, -39.566, 20.799], [-6.004, -22.483, 20.799], [-7.42, -20.043, 20.799], [-9.219, -24.924, 20.799], [-6.386, -29.804, 20.799], [-7.803, -27.364, 20.799], [-9.602, -32.245, 20.799], [-6.769, -37.125, 20.799], [-8.185, -34.685, 20.799], [-9.984, -39.566, 20.799]]}, "run_times": ["search of a film's placings with PET-MAD (152 atoms): 130 s on 16 vCPUs (AMD EPYC).", "r²SCAN+rVV10 relaxation of a slab, 5 runs (72 to 152 atoms): 64 to 822 s each on 16 vCPUs (Intel Xeon)."]}